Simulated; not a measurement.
{"material": "amorphous HfAl₂O₅", "defect": "Mg in place of Hf", "method": "These results are calculated by density functional theory, in the hybrid HSE06 unless a key names another functional. The film is modelled by 6 periodic cells, with no surface, which were chosen from 8 for a low energy and a wide gap. First the learned potential PET-MAD-S 1.6 quenched them from the melt at about 70 K/ps, with springs to keep hot anions from pairing. r²SCAN then aged each by keeping whichever of over 100 local disturbances lowered it, and r²SCAN+rVV10 relaxed it to zero stress. Plain r²SCAN then relaxed its atoms once more. Each site is a random Hf atom of a cell. The film only relaxes about the defect, and isn't melted or annealed with it, so an impurity that was there during growth may be bonded otherwise. Our plane-wave PAW DFT code relaxed each charge at fixed volume and spin, first in r²SCAN (500 eV) from distorted starts and from the neighbouring charges' structures, and then in HSE06 (450 eV) from the best of those, at the k-point (¼, ¼, ¼), with Γ too for the band edges. Spin–orbit coupling and zero-point motion are left out. Charged cells have Kumagai and Oba's correction, and vertical levels that of Gake et al., both in our own code, with the film's dielectric constants from perturbation theory in r²SCAN, at Γ in one to three of its cells.", "known_error": "In our tests, mostly on vacancies, H and main-group guests in oxides and nitrides, a site's thermodynamic level in HSE06 moved by 0.05 eV in VASP at the same structures (root mean square), by 0.2 in a cell four times as large, and by 0.2 with 60% more starts, which moved a mean of six sites by 0.1. Most hardly moved, and a few by 1 eV or more. Those starts moved HSE06's vertical levels by 0.4 eV, and formation energies in both HSE06 and r²SCAN by 0.2, apart from two sites in Si₃N₄. Where we compared them, HSE06's gaps of such cells lay from about 1.5 eV under measured ones (SiO₂ and AlN) to about 1 over (Nb₂O₅), so whether a level near an edge is in a real film's gap isn't settled.", "check_against_measurements": "In HSE06, eleven vertical levels in amorphous oxides were 0.9 eV from measured absorption, photoemission and detrapping energies (root mean square), which misses our bar of 0.6, though an absorption also has the attraction that these leave out. The error in a change was 1.2 eV, against 2.1 for predicting none. HSE06's thermodynamic levels in two silicate glasses failed against redox potentials in melts: under 80% of pairs were in order, and changes were worse than predicting none. A melt compensates each charge and these cells don't, and the errors follow the defect's charge, by about 1 eV for each unit.", "definitions": "A level is the Fermi level at which two relaxed charges are equal in energy, whatever barrier lies between them. A vertical level keeps the atoms of its first charge, and has no attraction between electron and hole. Each method's edges are its own highest filled and lowest empty levels of the same cell with nothing added. They can be tail states, and they and the film's own traps can lie on the miscoordinated atoms that a fast quench leaves. U is the level at which a charge gains an electron less that at which it loses one. It is given only at sites where every carrier is on or beside the defect, and the spin on the Mg changes in both steps with no bond between anions made or broken, so its mean needn't be the difference of the mean levels. A carrier counts as spread if under about half of it lies in a sphere of 15 atoms' volume. So small a cell can't hold a shallow, hydrogen-like state. A state with no unpaired electron is spin-restricted. Each method has its own state of each charge, which is the lowest that it found, except that one with a spread carrier has to be 0.7 eV lower to count, and one with a carrier trapped elsewhere 0.5 eV. Charges that weren't tried can be lower, as the film itself can trap further carriers. A bond is any contact within 0.45 Å of the covalent radii's sum that no third atom bridges at over 80°. Formation energies have the Fermi level at the method's own valence edge, and exchange atoms with hcp Mg and hcp Hf. They leave out what the glass itself gained, where undoing the defect shows a gain. If the Mg held all the change, its formal valence would be the charge plus 4. An atom's spin or share is that in its Voronoi cell.", "charges_tried": ["0", "−1", "−2"], "site": "3 of 6", "place_angstrom": [7.5, 0.05, 9.79], "bonds_of_the_Hf_that_was_there_in_r2scan": "O at 2.00, O at 2.15, O at 2.19, O at 2.22, O at 2.23, O at 2.28, O at 2.36 Å", "the_host_cells_atoms_by_number_of_bonds_in_r2scan": {"Al": {"4": 9, "5": 15, "6": 4}, "Hf": {"6": 4, "7": 8, "8": 2}, "O": {"2": 1, "3": 47, "4": 22}}, "structure_before_relaxing_made_from_the_r2scan_host": {"lattice_angstrom": [[10.481, 0.263, -0.038], [0.264, 10.59, -0.136], [-0.039, -0.135, 10.837]], "positions_angstrom": {"Al1": [2.54, 3.18, 4.39], "Al2": [7.61, 3.88, 3.61], "Al3": [4.09, 4.8, 6.17], "Al4": [2.14, 8.14, 10.09], "Al5": [4.67, 5.15, 3.28], "Al6": [9.76, 1.92, 10.57], "Al7": [1.59, 0.49, 8.94], "Al8": [3.72, 10.26, 3.5], "Al9": [9.7, 6.68, 6.04], "Al10": [6.31, 9.16, 2.06], "Al11": [3.95, 3.42, 10.56], "Al12": [9.69, 4.06, 1.84], "Al13": [10.24, 7.91, 8.89], "Al14": [7.59, 6.3, 1.47], "Al15": [4.96, 1.39, 8.42], "Al16": [0.6, 8.87, 3.81], "Al17": [2.54, 2.82, 7.79], "Al18": [7.03, 5.8, 5.54], "Al19": [2.71, 5.88, 8.88], "Al20": [3.35, 7.82, 2.44], "Al21": [9.65, 8.5, 0.91], "Al22": [8.26, 8.24, 3.76], "Al23": [1.1, 8.61, 6.72], "Al24": [0.82, 0.79, 4.53], "Al25": [1.73, 5.48, 1.15], "Al26": [1.81, 6.0, 4.28], "Al27": [3.59, 10.35, 6.35], "Al28": [10.05, 3.88, 5.13], "Hf29": [7.59, 8.49, 7.12], "Hf30": [4.67, 6.72, 10.85], "Hf31": [1.92, 1.95, 1.38], "Hf32": [9.55, 1.03, 7.12], "Hf33": [7.17, 3.52, 10.49], "Hf34": [4.58, 7.74, 7.24], "Hf35": [8.48, 0.85, 2.29], "Hf36": [7.74, 6.49, 9.3], "Hf37": [5.11, 1.92, 2.23], "Hf38": [4.42, 10.18, 0.06], "Hf39": [10.28, 4.29, 8.42], "Hf40": [7.05, 3.12, 7.06], "Hf41": [6.4, 0.3, 5.38], "O42": [5.92, 7.19, 5.9], "O43": [7.96, 4.56, 1.71], "O44": [9.86, 8.2, 7.03], "O45": [2.31, 8.97, 3.36], "O46": [3.54, 5.99, 7.27], "O47": [9.78, 6.16, 9.02], "O48": [5.51, 3.45, 0.78], "O49": [1.46, 7.47, 8.39], "O50": [1.8, 4.37, 8.51], "O51": [10.19, 2.38, 1.48], "O52": [0.83, 7.2, 5.14], "O53": [5.82, 8.59, 0.39], "O54": [3.98, 3.45, 3.28], "O55": [5.61, 10.54, 9.31], "O56": [8.08, 6.46, 7.06], "O57": [5.83, 0.27, 1.38], "O58": [9.23, 0.88, 9.25], "O59": [10.29, 5.06, 6.48], "O60": [0.83, 10.07, 7.77], "O61": [8.57, 6.69, 4.64], "O62": [2.51, 3.87, 0.84], "O63": [0.13, 5.12, 1.5], "O64": [9.0, 2.91, 7.6], "O65": [8.76, 10.03, 0.68], "O66": [7.3, 4.57, 8.74], "O67": [1.02, 1.2, 10.51], "O68": [7.99, 1.82, 0.42], "O69": [9.35, 3.62, 10.21], "O70": [10.23, 0.31, 3.19], "O71": [5.78, 4.56, 6.37], "O72": [2.15, 6.3, 10.61], "O73": [7.14, 7.6, 2.54], "O74": [0.38, 8.28, 10.57], "O75": [5.58, 1.7, 6.75], "O76": [7.02, 2.29, 3.01], "O77": [7.91, 10.47, 7.52], "O78": [7.94, 1.5, 5.73], "O79": [4.77, 8.89, 3.0], "O80": [2.9, 8.75, 6.54], "O81": [3.98, 2.82, 8.86], "O82": [4.47, 6.33, 1.99], "O83": [0.94, 2.09, 8.15], "O84": [2.09, 6.49, 2.61], "O85": [7.81, 9.14, 5.25], "O86": [3.59, 5.64, 4.64], "O87": [0.47, 9.8, 5.34], "O88": [3.74, 1.65, 11.16], "O89": [6.23, 7.64, 8.49], "O90": [0.09, 1.95, 5.62], "O91": [8.02, 4.15, 5.43], "O92": [2.73, 9.84, 9.73], "O93": [4.16, 5.06, 9.86], "O94": [9.83, 8.37, 2.75], "O95": [8.5, 8.55, 9.11], "O96": [3.12, 0.86, 7.83], "O97": [5.28, 9.72, 6.41], "O98": [4.96, 0.77, 4.01], "O99": [6.61, 2.11, 9.07], "O100": [3.21, 0.46, 2.07], "O101": [6.57, 5.88, 0.04], "O102": [3.09, 3.32, 6.12], "O103": [1.64, 2.03, 3.42], "O104": [3.3, 8.44, 0.77], "O105": [1.22, 4.37, 4.44], "O106": [2.6, 0.41, 5.05], "O107": [7.59, 10.04, 3.11], "O108": [8.67, 7.14, 0.4], "O109": [3.78, 7.56, 9.22], "O110": [6.33, 5.11, 3.8], "O111": [9.38, 3.67, 3.52], "Mg112": [7.5, 0.05, 9.79]}}, "gap_in_hse06_ev": 5.73, "gap_in_r2scan_ev": 4.53, "levels": [{"charges": "0/−1", "above_valence_edge_in_hse06_ev": 1.7, "below_conduction_edge_in_hse06_ev": 4.03, "above_valence_edge_in_r2scan_ev": 0.59, "notes_on_hse06": ["Here the spin changes on the atoms beside the Mg, and hardly on the Mg itself."]}, {"charges": "−1/−2", "above_valence_edge_in_hse06_ev": 1.37, "below_conduction_edge_in_hse06_ev": 4.36, "above_valence_edge_in_r2scan_ev": 0.67, "notes_on_hse06": ["Here the spin changes on the atoms beside the Mg, and hardly on the Mg itself."]}, {"charges": "0/−2", "above_valence_edge_in_hse06_ev": 1.54, "below_conduction_edge_in_hse06_ev": 4.19, "above_valence_edge_in_r2scan_ev": 0.63}], "vertical_levels": [{"from_charge": "−1", "to_charge": "−2", "above_valence_edge_in_hse06_ev": 2.97, "below_conduction_edge_in_hse06_ev": 2.76}], "states_in_hse06": [{"charge": "0", "unpaired_electrons": 0, "carriers": "on or beside the defect", "lowest_of_the_charges_tried_at_fermi_levels": "below 1.54 eV", "formation_energy_in_r2scan_ev": 6.8, "bonds_of_the_added_Mg": "O at 2.01, O at 2.06, O at 2.06, O at 2.10, O at 2.16 Å", "new_bonds_between_anions": ["O58–O77 at 1.44 Å"], "other_minima": [{"uncorrected_energy_over_this_in_hse06_ev": -0.12, "unpaired_electrons": 0, "carriers": "some trapped elsewhere in the film"}, {"uncorrected_energy_over_this_in_hse06_ev": 0.2, "unpaired_electrons": 0}, {"uncorrected_energy_over_this_in_hse06_ev": 0.49, "unpaired_electrons": 2, "carriers": "some trapped elsewhere in the film"}], "unpaired_electrons_tried_in_either_method": [0, 2], "starts": {"HSE06": 5, "r²SCAN": 23}, "largest_force_ev_per_angstrom": 0.044, "relaxed_positions_of_atoms_that_moved_over_0.15_angstrom": {"Al6": [9.57, 1.74, 10.52], "Al12": [9.63, 3.96, 1.7], "Al24": [0.93, 0.88, 4.4], "Hf29": [7.8, 8.71, 7.37], "Hf32": [9.84, 1.11, 6.89], "O42": [5.65, 6.91, 5.8], "O51": [10.15, 2.23, 1.45], "O56": [8.04, 6.65, 7.04], "O58": [8.7, 0.46, 9.37], "O65": [8.81, 10.06, 0.91], "O66": [7.59, 4.62, 8.72], "O67": [0.86, 1.17, 10.38], "O77": [8.54, 10.76, 7.89], "O83": [0.97, 2.04, 7.99], "O85": [7.86, 9.14, 5.41], "O89": [6.31, 7.78, 8.41], "O90": [0.15, 2.05, 5.46], "O95": [8.61, 8.45, 9.18], "O99": [6.41, 2.4, 9.0], "Mg112": [7.11, -0.03, 10.51]}}, {"charge": "−1", "unpaired_electrons": 1, "carriers": "on or beside the defect", "formation_energy_in_r2scan_ev": 7.39, "correction_included_in_hse06_ev": 0.41, "bonds_of_the_added_Mg": "O at 2.11, O at 2.15, O at 2.20, O at 2.21, O at 2.25 Å", "atoms_with_most_spin": [{"atom": "O58", "spin": 0.78, "from_the_added_atom_angstrom": 2.2, "bonds": "Al at 1.82, Mg at 2.15, Hf at 2.23 Å"}, {"atom": "O60", "spin": 0.14, "from_the_added_atom_angstrom": 4.0, "bonds": "Al at 1.78, Al at 1.88, Hf at 2.13 Å"}], "other_minima": [{"uncorrected_energy_over_this_in_hse06_ev": 0.4, "unpaired_electrons": 1, "carriers": "some trapped elsewhere in the film"}], "unpaired_electrons_tried_in_either_method": [1], "starts": {"HSE06": 3, "r²SCAN": 14}, "largest_force_ev_per_angstrom": 0.041, "relaxed_positions_of_atoms_that_moved_over_0.15_angstrom": {"O42": [5.78, 7.07, 5.85], "O66": [7.52, 4.61, 8.73], "O77": [7.99, 10.55, 7.34], "O99": [6.46, 2.36, 8.98], "Mg112": [7.49, -0.15, 9.99]}}, {"charge": "−2", "unpaired_electrons": 0, "lowest_of_the_charges_tried_at_fermi_levels": "above 1.54 eV", "formation_energy_in_r2scan_ev": 8.06, "correction_included_in_hse06_ev": 1.07, "bonds_of_the_added_Mg": "O at 1.98, O at 2.22, O at 2.24, O at 2.26, O at 2.27, O at 2.41 Å", "unpaired_electrons_tried_in_either_method": [0], "starts": {"HSE06": 2, "r²SCAN": 8}, "largest_force_ev_per_angstrom": 0.01, "relaxed_positions_of_atoms_that_moved_over_0.15_angstrom": {"O66": [7.46, 4.62, 8.74], "O77": [7.94, 10.5, 7.37], "O99": [6.48, 2.34, 9.0]}}]}